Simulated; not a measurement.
{"formula": "Cu2FeSiS4", "space_group": "I-42m", "property": "effective masses", "method": {"name": "r²SCAN without spin–orbit coupling or phonons, as the bare bands' conductivity masses, averaged over each edge's carriers at 300 K", "program": "The DFT code and BoltzTraP2 26.3.1"}, "notes": ["A carrier's mass is the harmonic mean over directions.", "The distance to the next band is the least at one k-point, among the states within 0.1 eV of the edge.", "The masses are averaged over magnetic domains.", "The moments are held in their order, which a real crystal may have lost at 300 K. Another order, even of nearly the same energy, can halve or double a heavy mass.", "The remaining notes are on the crystal's structure and ground state.", "r²SCAN can choose the wrong magnetic order, or give one to a crystal that really has none."], "caution": "Some of these results are doubtful; see the notes after them.", "structure": {"cell": {"a": 5.263, "c": 10.304}, "sites": [["Cu", "4d", 0, 0.5, 0.25], ["Fe", "2a", 0, 0, 0], ["Si", "2b", 0, 0, 0.5], ["S", "8i", 0.2349, 0.2349, 0.378]], "relaxed_in": "r²SCAN", "starting_structure": "a calculated one from the Alexandria database"}, "values": {"electron_mass_mₑ": 4.2, "electron_masses_by_direction_mₑ": {"in the ab plane": 5.6, "along c": 2.7}, "electron_density_of_states_mass_mₑ": 4.1, "effective_density_of_conduction_states_at_300_K_per_cm3": 2.1e+20, "distance_to_the_next_conduction_band_of_its_spin_eV": 0.4, "hole_mass_mₑ": 6.0, "hole_masses_by_direction_mₑ": {"in the ab plane": 6.0, "along c": 6.1}, "hole_density_of_states_mass_mₑ": 11, "effective_density_of_valence_states_at_300_K_per_cm3": 9.1e+20, "distance_to_the_next_valence_band_of_its_spin_eV": 0.01}, "ground_state": {"method": "r²SCAN", "program": "dft", "energy_above_hull_meV_per_atom": 0, "magnetic_order": "antiferromagnetic"}, "notes_on_the_results": {"notes": ["HSE06 puts a band edge in another valley, so the masses may differ from these.", "The gap of these bands, 0.86 eV, is well under HSE06's, 2.48, but HSE06 can overstate the gaps of such compounds, so either may be the nearer.", "The magnetic cell is twice as large as the crystal's primitive cell. That folds the bands, so the next band can be the same one, brought from another wavevector.", "The remaining notes are on the crystal's structure and ground state.", "Without a U, the gap in r²SCAN of a compound with moments on an open d shell can be several times too narrow."], "on_the_method": {"known_error": "We have no test on magnets or on bands as narrow as its electrons' and holes', whose masses depend strongly on the functional, and whose real carriers often hop as small polarons."}}, "run_times": {"this_property": ["r²SCAN single point with band energies, 6 runs (16 atoms, 128 k-points, spin-polarised): from 22 s (bands at 1 k-point) to 1.7 min (bands at 320 k-points) on 16 vCPUs (AMD EPYC), summing to 6.0 min.", "BoltzTraP2, band interpolation and Boltzmann transport (16 atoms, 12 bands, 582 irreducible k-points): 10 s on 4 vCPUs (AMD EPYC).", "Together these used 97 vCPU-minutes."]}}